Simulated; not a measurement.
{"series": "Selective deposition: AlMe₂(OiPr) [isopropoxodimethylaluminium] on each surface", "what_changes": "the surface", "about": "These values are gathered from the members' own records, and the series may have further members that aren't given here. A pair of members is compared in the methods that have both. The methods disagree on it if two put it in opposite orders, each by more than any stated margin, and it's otherwise too close to tell if one is within that margin. Signs are counted likewise. A percentage is null where the mean size is within the margin. Agreement between methods doesn't show that they're right.", "quantities": [{"quantity": "the whole molecule's adsorption energy, in eV", "methods_and_checks": ["Plane-wave PAW DFT on slabs in the DFT code. Learned potentials proposed the structures, r²SCAN+rVV10 converged them, and any other method is a single point on those. Energies have no zero-point terms. The fastest of the searched reactions is taken for each member, by transition-state theory at 250 °C and 10 Pa, so its sort can change along the series. No rate can exceed the gas's collisions with a site. A star marks what is bound to the surface, and an amorphous face is one small patch, whose sites may not be typical. A product can fall back until its by-product leaves, or until a further step uses it up, which is assumed to take a second. An H atom that splits off an arriving molecule on a metal is assumed not to return. This method's transition states missed our check against measurements: r²SCAN+rVV10 put 18 of 19, mostly of small molecules on silicon and metals, lower against the gas than experiments do, and was off by 0.38 eV on average (76% of their mean size, or 3.7 decades in a rate at 250 °C), and rev-vdW-DF2 by 0.30 eV (59%). A second check judged r²SCAN+rVV10's mean errors by pass marks that we fixed beforehand. Its measurements are mostly of small molecules, and its desorptions mostly of weakly bound ones, near 200 K. The 55 free-energy barriers to desorption from metals were 22% off, mostly too high, which passes, but is no better than guessing one value for all (rev-vdW-DF2 was 30% off, mostly too low, and misses). Without Au and Ag r²SCAN+rVV10's error is 32%, which would miss. The 31 on bare oxides and graphite were 18% off, which passes (rev-vdW-DF2 was 29% off, and misses). The 20 prefactors of desorption were 1.5 decades off, mostly too high, which only just passes, but is no better than guessing one value for all. The 16 free-energy barriers to a first reaction on metals were 26% off, mostly too low, which misses (rev-vdW-DF2 was 26% off, mostly too low, and misses). The 14 free-energy barriers to a layer's decomposition on metals were 51% off, mostly too high, which misses, and is no better than guessing one value for all (rev-vdW-DF2 was 50% off, and misses). The worst was four times too high, in a perfect layer that left its fragments no free site, and 3 more layers gave no value. The 10 chances that a precursor reacts at a collision were 4.2 decades off, too high in 8, which misses, and is no better than guessing one value for all (rev-vdW-DF2 was 4.0 decades off, too high in 8, and misses). About half of those references are our estimates from the dose that saturates a face, whereas the calculation is for its best site. The 12 chances that H₂ or CH₄ reacts at a collision with a metal were 1.6 decades off, too high in 12, which passes (rev-vdW-DF2 was 1.0 decades off, too high in 10, and passes). The 43 full layers' densities were 27% off, which misses. On metals the outcome was right for 42 of 43 molecules that react on heating, and 18 of 27 that leave whole, which misses. Another 5 of its slowest cases hadn't ended. No rate was checked for a precursor of Mo, Ru or Hf, on a native oxide, or for any precursor on a layer. These are calculated steps on ideal slabs, and no forecast of whether or where a film grows, even where the methods agree. A rule that we built on such steps called 22 of 50 published cases of selective deposition rightly (44%), where always saying “no selectivity” gets 25."], "members": [{"member": "Cu₂O(100) with 5.6 bridging OH per nm² (a model of copper's native oxide)", "note": "The face has rearranged under the bound molecule, in that 1 of its Cu–O bonds parted. The binding includes that, and no barrier to it was searched for.", "r²SCAN+rVV10": -1.9, "rev-vdW-DF2": -1.49, "optB88-vdW": -1.73, "HSE06-D3(BJ)": -1.86}, {"member": "a disordered RuO₂ layer on Ru(0001), with 3.8 OH per nm² (a model of ruthenium's native oxide)", "note": "With the bound molecule taken off, the surface relaxed to a form 0.18 eV below the prepared one, and its binding counts from that. The bound molecule has a bond far longer than in the gas (Al–C, by 23%), so it's only loosely called whole. The search for poses also met a reacted state (AlMe₂(OiPr) → AlC₄H₁₀O* + CH₃*) at about -3.7 eV in r²SCAN+rVV10, below the bound molecule and every product on the surface that is given. No path to it is given, so the molecule may be held more firmly than these values and rates suggest.", "r²SCAN+rVV10": -2.98, "rev-vdW-DF2": -2.7, "optB88-vdW": -2.9}, {"member": "amorphous Al₂O₃ with 7.2 OH per nm²", "note": "One of the face's protons moved to, or well towards, another atom under the bound molecule. The binding includes that, and no barrier to it was searched for.", "r²SCAN+rVV10": -2.67, "rev-vdW-DF2": -2.31, "optB88-vdW": -2.59, "HSE06-D3(BJ)": -2.67, "ωB97M-V": -2.74}, {"member": "amorphous HfO₂ with 6.7 OH per nm²", "note": "The face has rearranged under the bound molecule, in that 2 of its Hf–O bonds parted. The binding includes that, and no barrier to it was searched for.", "r²SCAN+rVV10": -2.75, "rev-vdW-DF2": -2.3, "optB88-vdW": -2.66, "HSE06-D3(BJ)": -2.84, "ωB97M-V": -2.9}, {"member": "amorphous SiO₂ with 4.1 OH per nm²", "r²SCAN+rVV10": -1.82, "rev-vdW-DF2": -1.62, "optB88-vdW": -1.93, "HSE06-D3(BJ)": -1.81, "ωB97M-V": -1.75}, {"member": "amorphous Si₃N₄ with 4.3 NH₂ and 4.3 NH per nm²", "r²SCAN+rVV10": -1.98, "rev-vdW-DF2": -1.76, "optB88-vdW": -1.99, "HSE06-D3(BJ)": -2.11, "ωB97M-V": -2.0}, {"member": "bare Co(0001)", "r²SCAN+rVV10": -1.88, "rev-vdW-DF2": -1.55, "optB88-vdW": -1.69}, {"member": "bare Cu(111)", "r²SCAN+rVV10": -1.56, "rev-vdW-DF2": -1.14, "optB88-vdW": -1.29}, {"member": "bare Mo(110)", "r²SCAN+rVV10": -2.87, "rev-vdW-DF2": -2.5, "optB88-vdW": -2.5}, {"member": "bare Ru(0001)", "r²SCAN+rVV10": -2.57, "rev-vdW-DF2": -2.02, "optB88-vdW": -1.97}, {"member": "bare TiN(100)", "r²SCAN+rVV10": -2.89, "rev-vdW-DF2": -2.44, "optB88-vdW": -2.65}, {"member": "methylated amorphous SiO₂ (a model of SiOCH), with 2.8 Si–CH₃ and 1.4 OH per nm²", "r²SCAN+rVV10": -1.47, "rev-vdW-DF2": -1.03, "optB88-vdW": -1.4, "HSE06-D3(BJ)": -1.52, "ωB97M-V": -1.58}]}, {"quantity": "the energy of the fastest reaction's top, from the reactants, in eV", "methods_and_checks": ["Plane-wave PAW DFT on slabs in the DFT code. Learned potentials proposed the structures, r²SCAN+rVV10 converged them, and any other method is a single point on those. Energies have no zero-point terms. The fastest of the searched reactions is taken for each member, by transition-state theory at 250 °C and 10 Pa, so its sort can change along the series. No rate can exceed the gas's collisions with a site. A star marks what is bound to the surface, and an amorphous face is one small patch, whose sites may not be typical. A product can fall back until its by-product leaves, or until a further step uses it up, which is assumed to take a second. An H atom that splits off an arriving molecule on a metal is assumed not to return. This method's transition states missed our check against measurements: r²SCAN+rVV10 put 18 of 19, mostly of small molecules on silicon and metals, lower against the gas than experiments do, and was off by 0.38 eV on average (76% of their mean size, or 3.7 decades in a rate at 250 °C), and rev-vdW-DF2 by 0.30 eV (59%). A second check judged r²SCAN+rVV10's mean errors by pass marks that we fixed beforehand. Its measurements are mostly of small molecules, and its desorptions mostly of weakly bound ones, near 200 K. The 55 free-energy barriers to desorption from metals were 22% off, mostly too high, which passes, but is no better than guessing one value for all (rev-vdW-DF2 was 30% off, mostly too low, and misses). Without Au and Ag r²SCAN+rVV10's error is 32%, which would miss. The 31 on bare oxides and graphite were 18% off, which passes (rev-vdW-DF2 was 29% off, and misses). The 20 prefactors of desorption were 1.5 decades off, mostly too high, which only just passes, but is no better than guessing one value for all. The 16 free-energy barriers to a first reaction on metals were 26% off, mostly too low, which misses (rev-vdW-DF2 was 26% off, mostly too low, and misses). The 14 free-energy barriers to a layer's decomposition on metals were 51% off, mostly too high, which misses, and is no better than guessing one value for all (rev-vdW-DF2 was 50% off, and misses). The worst was four times too high, in a perfect layer that left its fragments no free site, and 3 more layers gave no value. The 10 chances that a precursor reacts at a collision were 4.2 decades off, too high in 8, which misses, and is no better than guessing one value for all (rev-vdW-DF2 was 4.0 decades off, too high in 8, and misses). About half of those references are our estimates from the dose that saturates a face, whereas the calculation is for its best site. The 12 chances that H₂ or CH₄ reacts at a collision with a metal were 1.6 decades off, too high in 12, which passes (rev-vdW-DF2 was 1.0 decades off, too high in 10, and passes). The 43 full layers' densities were 27% off, which misses. On metals the outcome was right for 42 of 43 molecules that react on heating, and 18 of 27 that leave whole, which misses. Another 5 of its slowest cases hadn't ended. No rate was checked for a precursor of Mo, Ru or Hf, on a native oxide, or for any precursor on a layer. These are calculated steps on ideal slabs, and no forecast of whether or where a film grows, even where the methods agree. A rule that we built on such steps called 22 of 50 published cases of selective deposition rightly (44%), where always saying “no selectivity” gets 25."], "members": [{"member": "Cu₂O(100) with 5.6 bridging OH per nm² (a model of copper's native oxide)", "note": "O–H* + AlMe₂(OiPr) → O–AlMe₂* + iPrOH. In r²SCAN+rVV10 its products lie 0.47 eV above that top, which can matter more to its rate. The face has rearranged under the bound molecule, in that 1 of its Cu–O bonds parted. The binding includes that, and no barrier to it was searched for.", "r²SCAN+rVV10": -1.3, "rev-vdW-DF2": -1.0, "optB88-vdW": -1.2, "HSE06-D3(BJ)": -1.37}, {"member": "a disordered RuO₂ layer on Ru(0001), with 3.8 OH per nm² (a model of ruthenium's native oxide)", "note": "AlMe₂(OiPr) → AlMe(OiPr)* + Me*. One of its bonds parts where no saddle was located, so its saddle is that of another stage. With the bound molecule taken off, the surface relaxed to a form 0.18 eV below the prepared one, and its binding counts from that. The bound molecule has a bond far longer than in the gas (Al–C, by 23%), so it's only loosely called whole. The search for poses also met a reacted state (AlMe₂(OiPr) → AlC₄H₁₀O* + CH₃*) at about -3.7 eV in r²SCAN+rVV10, below the bound molecule and every product on the surface that is given. No path to it is given, so the molecule may be held more firmly than these values and rates suggest.", "r²SCAN+rVV10": -2.86, "rev-vdW-DF2": -2.6, "optB88-vdW": -2.82}, {"member": "amorphous Al₂O₃ with 7.2 OH per nm²", "note": "O–H* + AlMe₂(OiPr) → O–AlMe₂* + iPrOH. A neighbouring proton served, and at the path's end its group hasn't got the reacting group's own in return. Its top has no imaginary vibration among the atoms that were moved, so it's very flat, or needs more of the face to move. In r²SCAN+rVV10 its products lie 0.62 eV above that top, which can matter more to its rate. One of the face's protons moved to, or well towards, another atom under the bound molecule. The binding includes that, and no barrier to it was searched for.", "r²SCAN+rVV10": -2.41, "rev-vdW-DF2": -2.15, "optB88-vdW": -2.41, "HSE06-D3(BJ)": -2.41, "ωB97M-V": -2.33}, {"member": "amorphous HfO₂ with 6.7 OH per nm²", "note": "O–H* + AlMe₂(OiPr) → O–AlMe₂* + iPrOH. In r²SCAN+rVV10 its products lie 0.59 eV above that top, which can matter more to its rate. The face has rearranged under the bound molecule, in that 2 of its Hf–O bonds parted. The binding includes that, and no barrier to it was searched for.", "r²SCAN+rVV10": -2.28, "rev-vdW-DF2": -2.0, "optB88-vdW": -2.19, "HSE06-D3(BJ)": -2.36, "ωB97M-V": -2.17}, {"member": "amorphous SiO₂ with 4.1 OH per nm²", "note": "O–H* + AlMe₂(OiPr) → O–AlMe₂* + iPrOH. A path with no barrier was found."}, {"member": "amorphous Si₃N₄ with 4.3 NH₂ and 4.3 NH per nm²", "note": "N–H* + AlMe₂(OiPr) → N–AlMe₂* + iPrOH. Its top is that of an earlier step, on the one way that DFT traced back from its path's start, and another way might be lower. In r²SCAN+rVV10 its products lie 0.58 eV above that top, which can matter more to its rate.", "r²SCAN+rVV10": -1.32, "rev-vdW-DF2": -1.14, "optB88-vdW": -1.32, "HSE06-D3(BJ)": -1.41, "ωB97M-V": -1.18}, {"member": "bare Cu(111)", "note": "AlMe₂(OiPr) → C₅H₁₂AlO* + H*, by C–H scission.", "r²SCAN+rVV10": -0.74, "rev-vdW-DF2": -0.35, "optB88-vdW": -0.43}, {"member": "bare Mo(110)", "note": "AlMe₂(OiPr) → C₅H₁₂AlO* + H*, by C–H scission. Another proposed path, which might be lower, came to nothing in DFT.", "r²SCAN+rVV10": -2.59, "rev-vdW-DF2": -2.22, "optB88-vdW": -2.13}, {"member": "bare Ru(0001)", "note": "AlMe₂(OiPr) → AlMe(OiPr)* + Me*. A path with no barrier was found."}, {"member": "bare TiN(100)", "note": "AlMe₂(OiPr) → C₅H₁₂AlO* + H*, by C–H scission, on the face's metal atoms. Another reaction is quicker, but mostly turns back (AlMe₂(OiPr) → C₅H₁₂AlO* + H*, by C–H scission, with the H going to the face's N).", "rev-vdW-DF2": -0.52, "optB88-vdW": -0.72}, {"member": "methylated amorphous SiO₂ (a model of SiOCH), with 2.8 Si–CH₃ and 1.4 OH per nm²", "note": "O–H* + AlMe₂(OiPr) → O–AlMe₂* + iPrOH. A path with no barrier was found."}]}, {"quantity": "the fastest reaction's barrier from the bound molecule, in eV", "methods_and_checks": ["Plane-wave PAW DFT on slabs in the DFT code. Learned potentials proposed the structures, r²SCAN+rVV10 converged them, and any other method is a single point on those. Energies have no zero-point terms. The fastest of the searched reactions is taken for each member, by transition-state theory at 250 °C and 10 Pa, so its sort can change along the series. No rate can exceed the gas's collisions with a site. A star marks what is bound to the surface, and an amorphous face is one small patch, whose sites may not be typical. A product can fall back until its by-product leaves, or until a further step uses it up, which is assumed to take a second. An H atom that splits off an arriving molecule on a metal is assumed not to return. This method's transition states missed our check against measurements: r²SCAN+rVV10 put 18 of 19, mostly of small molecules on silicon and metals, lower against the gas than experiments do, and was off by 0.38 eV on average (76% of their mean size, or 3.7 decades in a rate at 250 °C), and rev-vdW-DF2 by 0.30 eV (59%). A second check judged r²SCAN+rVV10's mean errors by pass marks that we fixed beforehand. Its measurements are mostly of small molecules, and its desorptions mostly of weakly bound ones, near 200 K. The 55 free-energy barriers to desorption from metals were 22% off, mostly too high, which passes, but is no better than guessing one value for all (rev-vdW-DF2 was 30% off, mostly too low, and misses). Without Au and Ag r²SCAN+rVV10's error is 32%, which would miss. The 31 on bare oxides and graphite were 18% off, which passes (rev-vdW-DF2 was 29% off, and misses). The 20 prefactors of desorption were 1.5 decades off, mostly too high, which only just passes, but is no better than guessing one value for all. The 16 free-energy barriers to a first reaction on metals were 26% off, mostly too low, which misses (rev-vdW-DF2 was 26% off, mostly too low, and misses). The 14 free-energy barriers to a layer's decomposition on metals were 51% off, mostly too high, which misses, and is no better than guessing one value for all (rev-vdW-DF2 was 50% off, and misses). The worst was four times too high, in a perfect layer that left its fragments no free site, and 3 more layers gave no value. The 10 chances that a precursor reacts at a collision were 4.2 decades off, too high in 8, which misses, and is no better than guessing one value for all (rev-vdW-DF2 was 4.0 decades off, too high in 8, and misses). About half of those references are our estimates from the dose that saturates a face, whereas the calculation is for its best site. The 12 chances that H₂ or CH₄ reacts at a collision with a metal were 1.6 decades off, too high in 12, which passes (rev-vdW-DF2 was 1.0 decades off, too high in 10, and passes). The 43 full layers' densities were 27% off, which misses. On metals the outcome was right for 42 of 43 molecules that react on heating, and 18 of 27 that leave whole, which misses. Another 5 of its slowest cases hadn't ended. No rate was checked for a precursor of Mo, Ru or Hf, on a native oxide, or for any precursor on a layer. These are calculated steps on ideal slabs, and no forecast of whether or where a film grows, even where the methods agree. A rule that we built on such steps called 22 of 50 published cases of selective deposition rightly (44%), where always saying “no selectivity” gets 25."], "members": [{"member": "Cu₂O(100) with 5.6 bridging OH per nm² (a model of copper's native oxide)", "note": "O–H* + AlMe₂(OiPr) → O–AlMe₂* + iPrOH. In r²SCAN+rVV10 its products lie 0.47 eV above that top, which can matter more to its rate. The face has rearranged under the bound molecule, in that 1 of its Cu–O bonds parted. The binding includes that, and no barrier to it was searched for.", "r²SCAN+rVV10": 0.6, "rev-vdW-DF2": 0.49, "optB88-vdW": 0.53, "HSE06-D3(BJ)": 0.49}, {"member": "a disordered RuO₂ layer on Ru(0001), with 3.8 OH per nm² (a model of ruthenium's native oxide)", "note": "AlMe₂(OiPr) → AlMe(OiPr)* + Me*. One of its bonds parts where no saddle was located, so its saddle is that of another stage. With the bound molecule taken off, the surface relaxed to a form 0.18 eV below the prepared one, and its binding counts from that. The bound molecule has a bond far longer than in the gas (Al–C, by 23%), so it's only loosely called whole. The search for poses also met a reacted state (AlMe₂(OiPr) → AlC₄H₁₀O* + CH₃*) at about -3.7 eV in r²SCAN+rVV10, below the bound molecule and every product on the surface that is given. No path to it is given, so the molecule may be held more firmly than these values and rates suggest.", "r²SCAN+rVV10": 0.13, "rev-vdW-DF2": 0.1, "optB88-vdW": 0.08}, {"member": "amorphous Al₂O₃ with 7.2 OH per nm²", "note": "O–H* + AlMe₂(OiPr) → O–AlMe₂* + iPrOH. A neighbouring proton served, and at the path's end its group hasn't got the reacting group's own in return. Its top has no imaginary vibration among the atoms that were moved, so it's very flat, or needs more of the face to move. In r²SCAN+rVV10 its products lie 0.62 eV above that top, which can matter more to its rate. One of the face's protons moved to, or well towards, another atom under the bound molecule. The binding includes that, and no barrier to it was searched for.", "r²SCAN+rVV10": 0.25, "rev-vdW-DF2": 0.15, "optB88-vdW": 0.18, "HSE06-D3(BJ)": 0.25, "ωB97M-V": 0.41}, {"member": "amorphous HfO₂ with 6.7 OH per nm²", "note": "O–H* + AlMe₂(OiPr) → O–AlMe₂* + iPrOH. In r²SCAN+rVV10 its products lie 0.59 eV above that top, which can matter more to its rate. The face has rearranged under the bound molecule, in that 2 of its Hf–O bonds parted. The binding includes that, and no barrier to it was searched for.", "r²SCAN+rVV10": 0.47, "rev-vdW-DF2": 0.3, "optB88-vdW": 0.46, "HSE06-D3(BJ)": 0.48, "ωB97M-V": 0.73}, {"member": "amorphous Si₃N₄ with 4.3 NH₂ and 4.3 NH per nm²", "note": "N–H* + AlMe₂(OiPr) → N–AlMe₂* + iPrOH. Its top is that of an earlier step, on the one way that DFT traced back from its path's start, and another way might be lower. In r²SCAN+rVV10 its products lie 0.58 eV above that top, which can matter more to its rate.", "r²SCAN+rVV10": 0.66, "rev-vdW-DF2": 0.62, "optB88-vdW": 0.68, "HSE06-D3(BJ)": 0.7, "ωB97M-V": 0.82}, {"member": "bare Cu(111)", "note": "AlMe₂(OiPr) → C₅H₁₂AlO* + H*, by C–H scission.", "r²SCAN+rVV10": 0.81, "rev-vdW-DF2": 0.79, "optB88-vdW": 0.85}, {"member": "bare Mo(110)", "note": "AlMe₂(OiPr) → C₅H₁₂AlO* + H*, by C–H scission. Another proposed path, which might be lower, came to nothing in DFT.", "r²SCAN+rVV10": 0.29, "rev-vdW-DF2": 0.28, "optB88-vdW": 0.37}, {"member": "bare TiN(100)", "note": "AlMe₂(OiPr) → C₅H₁₂AlO* + H*, by C–H scission, on the face's metal atoms. Another reaction is quicker, but mostly turns back (AlMe₂(OiPr) → C₅H₁₂AlO* + H*, by C–H scission, with the H going to the face's N).", "rev-vdW-DF2": 1.92, "optB88-vdW": 1.93}]}, {"quantity": "the fastest reaction's effective free-energy barrier G at 250 °C and 10 Pa, in eV, such that its rate for a site is (kT/h) exp(−G/kT)", "methods_and_checks": ["Plane-wave PAW DFT on slabs in the DFT code. Learned potentials proposed the structures, r²SCAN+rVV10 converged them, and any other method is a single point on those. Energies have no zero-point terms. The fastest of the searched reactions is taken for each member, by transition-state theory at 250 °C and 10 Pa, so its sort can change along the series. No rate can exceed the gas's collisions with a site. A star marks what is bound to the surface, and an amorphous face is one small patch, whose sites may not be typical. A product can fall back until its by-product leaves, or until a further step uses it up, which is assumed to take a second. An H atom that splits off an arriving molecule on a metal is assumed not to return. This method's transition states missed our check against measurements: r²SCAN+rVV10 put 18 of 19, mostly of small molecules on silicon and metals, lower against the gas than experiments do, and was off by 0.38 eV on average (76% of their mean size, or 3.7 decades in a rate at 250 °C), and rev-vdW-DF2 by 0.30 eV (59%). A second check judged r²SCAN+rVV10's mean errors by pass marks that we fixed beforehand. Its measurements are mostly of small molecules, and its desorptions mostly of weakly bound ones, near 200 K. The 55 free-energy barriers to desorption from metals were 22% off, mostly too high, which passes, but is no better than guessing one value for all (rev-vdW-DF2 was 30% off, mostly too low, and misses). Without Au and Ag r²SCAN+rVV10's error is 32%, which would miss. The 31 on bare oxides and graphite were 18% off, which passes (rev-vdW-DF2 was 29% off, and misses). The 20 prefactors of desorption were 1.5 decades off, mostly too high, which only just passes, but is no better than guessing one value for all. The 16 free-energy barriers to a first reaction on metals were 26% off, mostly too low, which misses (rev-vdW-DF2 was 26% off, mostly too low, and misses). The 14 free-energy barriers to a layer's decomposition on metals were 51% off, mostly too high, which misses, and is no better than guessing one value for all (rev-vdW-DF2 was 50% off, and misses). The worst was four times too high, in a perfect layer that left its fragments no free site, and 3 more layers gave no value. The 10 chances that a precursor reacts at a collision were 4.2 decades off, too high in 8, which misses, and is no better than guessing one value for all (rev-vdW-DF2 was 4.0 decades off, too high in 8, and misses). About half of those references are our estimates from the dose that saturates a face, whereas the calculation is for its best site. The 12 chances that H₂ or CH₄ reacts at a collision with a metal were 1.6 decades off, too high in 12, which passes (rev-vdW-DF2 was 1.0 decades off, too high in 10, and passes). The 43 full layers' densities were 27% off, which misses. On metals the outcome was right for 42 of 43 molecules that react on heating, and 18 of 27 that leave whole, which misses. Another 5 of its slowest cases hadn't ended. No rate was checked for a precursor of Mo, Ru or Hf, on a native oxide, or for any precursor on a layer. These are calculated steps on ideal slabs, and no forecast of whether or where a film grows, even where the methods agree. A rule that we built on such steps called 22 of 50 published cases of selective deposition rightly (44%), where always saying “no selectivity” gets 25."], "members": [{"member": "Cu₂O(100) with 5.6 bridging OH per nm² (a model of copper's native oxide)", "note": "O–H* + AlMe₂(OiPr) → O–AlMe₂* + iPrOH. In r²SCAN+rVV10 its products lie 0.47 eV above that top, which can matter more to its rate. In r²SCAN+rVV10 that rate is 10^4.3 s⁻¹. The face has rearranged under the bound molecule, in that 1 of its Cu–O bonds parted. The binding includes that, and no barrier to it was searched for.", "r²SCAN+rVV10": 0.9, "rev-vdW-DF2": 0.9, "optB88-vdW": 0.9, "HSE06-D3(BJ)": 0.9}, {"member": "a disordered RuO₂ layer on Ru(0001), with 3.8 OH per nm² (a model of ruthenium's native oxide)", "note": "AlMe₂(OiPr) → AlMe(OiPr)* + Me*. One of its bonds parts where no saddle was located, so its saddle is that of another stage. In r²SCAN+rVV10 that rate is 10^3.7 s⁻¹. By r²SCAN+rVV10 at 250 °C its product mostly falls back, so its rate rests on the assumed further step, and would be higher if that is quicker. Even unreacted, the molecule stays bound for over a second. With the bound molecule taken off, the surface relaxed to a form 0.18 eV below the prepared one, and its binding counts from that. The bound molecule has a bond far longer than in the gas (Al–C, by 23%), so it's only loosely called whole. The search for poses also met a reacted state (AlMe₂(OiPr) → AlC₄H₁₀O* + CH₃*) at about -3.7 eV in r²SCAN+rVV10, below the bound molecule and every product on the surface that is given. No path to it is given, so the molecule may be held more firmly than these values and rates suggest.", "r²SCAN+rVV10": 0.96, "rev-vdW-DF2": 0.96, "optB88-vdW": 0.94}, {"member": "amorphous Al₂O₃ with 7.2 OH per nm²", "note": "O–H* + AlMe₂(OiPr) → O–AlMe₂* + iPrOH. A neighbouring proton served, and at the path's end its group hasn't got the reacting group's own in return. Its top has no imaginary vibration among the atoms that were moved, so it's very flat, or needs more of the face to move. In r²SCAN+rVV10 its products lie 0.62 eV above that top, which can matter more to its rate. In r²SCAN+rVV10 that rate is 10^4.3 s⁻¹. Even unreacted, the molecule stays bound for over a second. One of the face's protons moved to, or well towards, another atom under the bound molecule. The binding includes that, and no barrier to it was searched for.", "r²SCAN+rVV10": 0.9, "rev-vdW-DF2": 0.9, "optB88-vdW": 0.9, "HSE06-D3(BJ)": 0.9, "ωB97M-V": 0.9}, {"member": "amorphous HfO₂ with 6.7 OH per nm²", "note": "O–H* + AlMe₂(OiPr) → O–AlMe₂* + iPrOH. In r²SCAN+rVV10 its products lie 0.59 eV above that top, which can matter more to its rate. In r²SCAN+rVV10 that rate is 10^4.3 s⁻¹. Even unreacted, the molecule stays bound for over a second. The face has rearranged under the bound molecule, in that 2 of its Hf–O bonds parted. The binding includes that, and no barrier to it was searched for.", "r²SCAN+rVV10": 0.9, "rev-vdW-DF2": 0.9, "optB88-vdW": 0.9, "HSE06-D3(BJ)": 0.9, "ωB97M-V": 0.9}, {"member": "amorphous SiO₂ with 4.1 OH per nm²", "note": "O–H* + AlMe₂(OiPr) → O–AlMe₂* + iPrOH. A path with no barrier was found. In r²SCAN+rVV10 that rate is 10^4.3 s⁻¹.", "r²SCAN+rVV10": 0.9, "rev-vdW-DF2": 0.9, "optB88-vdW": 0.9, "HSE06-D3(BJ)": 0.9, "ωB97M-V": 0.9}, {"member": "amorphous Si₃N₄ with 4.3 NH₂ and 4.3 NH per nm²", "note": "N–H* + AlMe₂(OiPr) → N–AlMe₂* + iPrOH. Its top is that of an earlier step, on the one way that DFT traced back from its path's start, and another way might be lower. In r²SCAN+rVV10 its products lie 0.58 eV above that top, which can matter more to its rate. In r²SCAN+rVV10 that rate is 10^4.3 s⁻¹.", "r²SCAN+rVV10": 0.9, "rev-vdW-DF2": 0.9, "optB88-vdW": 0.91, "HSE06-D3(BJ)": 0.9, "ωB97M-V": 0.91}, {"member": "bare Cu(111)", "note": "AlMe₂(OiPr) → C₅H₁₂AlO* + H*, by C–H scission. In r²SCAN+rVV10 that rate is 10^4.3 s⁻¹. By r²SCAN+rVV10 at 250 °C its H could return within a second, so its rate holds only if that H is carried off.", "r²SCAN+rVV10": 0.9, "rev-vdW-DF2": 1.04, "optB88-vdW": 0.97}, {"member": "bare Mo(110)", "note": "AlMe₂(OiPr) → C₅H₁₂AlO* + H*, by C–H scission. Another proposed path, which might be lower, came to nothing in DFT. In r²SCAN+rVV10 that rate is 10^4.3 s⁻¹. Even unreacted, the molecule stays bound for over a second.", "r²SCAN+rVV10": 0.9, "rev-vdW-DF2": 0.9, "optB88-vdW": 0.9}, {"member": "bare Ru(0001)", "note": "AlMe₂(OiPr) → AlMe(OiPr)* + Me*. A path with no barrier was found. In r²SCAN+rVV10 that rate is 10^4.3 s⁻¹. Even unreacted, the molecule stays bound for over a second.", "r²SCAN+rVV10": 0.9, "rev-vdW-DF2": 0.9, "optB88-vdW": 0.9}, {"member": "bare TiN(100)", "note": "AlMe₂(OiPr) → C₅H₁₂AlO* + H*, by C–H scission, on the face's metal atoms. Another reaction is quicker, but mostly turns back (AlMe₂(OiPr) → C₅H₁₂AlO* + H*, by C–H scission, with the H going to the face's N). No value is given, since a reaction is crossed far faster than any lasts, so that the rate would rest on what happens next. Even unreacted, the molecule stays bound for over a second."}, {"member": "methylated amorphous SiO₂ (a model of SiOCH), with 2.8 Si–CH₃ and 1.4 OH per nm²", "note": "O–H* + AlMe₂(OiPr) → O–AlMe₂* + iPrOH. A path with no barrier was found. In r²SCAN+rVV10 that rate is 10^4.3 s⁻¹.", "r²SCAN+rVV10": 0.9, "rev-vdW-DF2": 0.9, "optB88-vdW": 0.9, "HSE06-D3(BJ)": 0.9, "ωB97M-V": 0.9}]}]}